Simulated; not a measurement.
{"formula": "Sr2Ni8P", "space_group": "Amm2", "property": "electric field gradients and quadrupole couplings", "method": {"name": "r²SCAN", "program": "our DFT code", "known_error": "In our tests on 74 crystals, none a known magnet or with a U, 83 quadrupole couplings lay typically 10% from the measured ones, but small ones can be far off, and in four salts with nearly degenerate d orbitals Fe's Mössbauer splittings were mostly 1.6 to 3 times too large."}, "notes": ["The gradients are for atoms at rest. Vzz is the tensor's principal value of largest size. A coupling is the size of eQVzz/h, for the isotope's tabulated quadrupole moment Q (Stone, IAEA, INDC(NDS)-0833, 2021). A site's number counts its element's sites in the structure's order.", "The gradients are those of the magnetic state, whose order, uneven filling of the orbitals or slight distortion can give a site a gradient or an asymmetry that the structure's symmetry forbids. Where it makes a site's atoms differ, the largest is given. An NQR line leaves out the hyperfine field of that order, which would split it.", "The remaining notes are on the crystal's structure and ground state.", "r²SCAN can give a metal moments that are too large, or that the real one lacks, and can choose the wrong order."], "caution": "Some of these results are doubtful; see the notes after them.", "structure": {"cell": {"a": 3.92, "b": 16.78, "c": 4.875}, "sites": [["Sr", "4d", 0, 0.1178, 0], ["Ni", "2a", 0, 0, 0.4999], ["Ni", "2b", 0.5, 0, 0.8182], ["Ni", "4d", 0, 0.2103, 0.4993], ["Ni", "4e", 0.5, 0.1187, 0.4989], ["Ni", "4e", 0.5, 0.2501, 0.2514], ["P", "2b", 0.5, 0, 0.2872]], "relaxed_in": "r²SCAN", "starting_structure": "a calculated one, made by putting other elements into a structure from the Materials Project or the Crystallography Open Database and relaxing it with the learned potential PET-OMat"}, "values": {"sites": {"Sr": {"Vzz_1e21_V_per_m2": 2.41, "asymmetry": 0.67, "isotope": "87Sr", "quadrupole_coupling_size_MHz": 17.8, "highest_NQR_line_MHz": 2.85}, "Ni1": {"Vzz_1e21_V_per_m2": 0.3, "asymmetry": 0.41, "Vzz_axis": "along c", "isotope": "61Ni", "quadrupole_coupling_size_MHz": 1.16, "highest_NQR_line_MHz": 0.597}, "Ni2": {"Vzz_1e21_V_per_m2": 1.15, "asymmetry": 0.37, "Vzz_axis": "along a", "isotope": "61Ni", "quadrupole_coupling_size_MHz": 4.5, "highest_NQR_line_MHz": 2.3}, "Ni3": {"Vzz_1e21_V_per_m2": -1.24, "asymmetry": 0.74, "Vzz_axis": "at 63° to its shortest bond (to Ni)", "isotope": "61Ni", "quadrupole_coupling_size_MHz": 4.85, "highest_NQR_line_MHz": 2.64}, "Ni4": {"Vzz_1e21_V_per_m2": -1.15, "asymmetry": 0.62, "Vzz_axis": "at 50° to its shortest bond (to P)", "isotope": "61Ni", "quadrupole_coupling_size_MHz": 4.51, "highest_NQR_line_MHz": 2.39}, "Ni5": {"Vzz_1e21_V_per_m2": 2.13, "asymmetry": 0.46, "Vzz_axis": "at 80° to its shortest bond (to Ni)", "isotope": "61Ni", "quadrupole_coupling_size_MHz": 8.33, "highest_NQR_line_MHz": 4.31}, "P": {"Vzz_1e21_V_per_m2": 1.19, "asymmetry": 0.73}}}, "ground_state": {"method": "r²SCAN", "program": "our DFT code", "energy_above_hull_meV_per_atom": 109, "magnetic_order": "ferromagnetic", "kind_of_order_is_decided_in_this_method": false}, "notes_on_the_results": {"notes": ["At Ni1, a coarser mesh of k-points changes the gradient by 15%.", "By Löwdin's projections, Ni3's d orbitals hold 8.85 electrons, and dxy + dx²−y² − (dxz + dyz)/2 − dz² is −0.13, with z along the axis of Vzz; Ni4's d orbitals hold 8.88 electrons, and dxy + dx²−y² − (dxz + dyz)/2 − dz² is +0.08, with z along the axis of Vzz; Ni5's d orbitals hold 8.82 electrons, and dxy + dx²−y² − (dxz + dyz)/2 − dz² is −0.10, with z along the axis of Vzz. These counts move charge from anions to cations, so they compare only between sites with like neighbours, and to about 0.03 electron. A positive imbalance makes Vzz more positive, but uneven p orbitals, which aren't counted, often outweigh it.", "The gradient at Ni1, Ni2, Ni3, Ni4 and Ni5 is less sure than the known error says. In our repeats of gradients over 0.3 × 10²¹ V/m² that passed our other checks, our DFT code's and VASP's sizes differed by over a quarter at 17 of 48 sites of Ni and 12 of 44 of Ir, against 4% of all others.", "At Sr and P, a coarser mesh of k-points may change the gradient by up to a quarter, or by 0.04 × 10²¹ V/m² where it is small.", "The remaining notes are on the crystal's structure and ground state.", "The magnetic order is undecided, since the lowest states are too close to rank with confidence."]}, "run_times": {"this_property": ["Our DFT code, r²SCAN single point with electric field gradients, 2 runs (11 atoms, spin-polarised): 77 s (576 k-points) and 2.3 min (1,200 k-points) on 16 vCPUs (AMD EPYC).", "Our DFT code, r²SCAN single point (11 atoms, 576 k-points, spin-polarised): 97 s on 16 vCPUs (AMD EPYC).", "Together these used 84 vCPU-minutes."]}}